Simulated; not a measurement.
{"formula": "In10IrS10", "space_group": "Pbam", "property": "Bader charges", "method": {"name": "r²SCAN+rVV10, with Bader's analysis of the density", "program": "our DFT code", "known_error": "In our tests on over 100 crystals, our DFT code's and VASP's mean charges of an element differed by 0.01 e in the median, and by about 0.3 e at most, in perchlorates, where our DFT code's match a calculation with all the electrons."}, "notes": ["Sites are numbered by element in the order of the structure's list, and are given only where an element's atoms differ by 0.05 e or more.", "A Bader charge is not an oxidation state: in a salt it's usually smaller, and in an alloy it also counts how the atoms share the space.", "Our own script averages the atoms' charges, and gives any maximum of the density on a bond between two like atoms of a non-metal or metalloid to those atoms.", "Electrons between the atoms, as in an electride, count as an atom's unless the density has a maximum there.", "The values leave out spin–orbit coupling.", "The remaining notes are on the crystal's structure and ground state.", "r²SCAN+rVV10 can give a metal moments that are too large, or that the real one lacks, and can choose the wrong order."], "structure": {"cell": {"a": 11.383, "b": 11.875, "c": 7.591}, "sites": [["In", "4e", 0, 0, 0.2219], ["In", "4g", 0.1464, 0.3353, 0], ["In", "4h", 0.1359, 0.2777, 0.5], ["In", "8i", 0.1262, 0.5836, 0.2501], ["Ir", "2c", 0, 0.5, 0], ["S", "4g", 0.1171, 0.8824, 0], ["S", "4h", 0.0808, 0.724, 0.5], ["S", "4h", 0.228, 0.4605, 0.5], ["S", "8i", 0.1622, 0.1682, 0.2267]], "relaxed_in": "r²SCAN+rVV10", "starting_structure": "a calculated one from the Open Quantum Materials Database"}, "values": {"mean_charges_e": {"In": 1.09, "Ir": -1.22, "S": -0.97}, "charges_of_unlike_sites_e": {"In1": 1.17, "In2": 0.98, "In3": 1.34, "In4": 0.98, "S1": -0.96, "S2": -1.0, "S3": -0.98, "S4": -0.94}, "mean_basin_volumes_Å3": {"In": 20.5, "Ir": 26.2, "S": 28.2}}, "ground_state": {"method": "r²SCAN+rVV10", "program": "our DFT code", "energy_above_hull_meV_per_atom": 45, "magnetic_order": "ferromagnetic"}, "run_times": {"this_property": ["Our DFT code, r²SCAN+rVV10 single point with Bader charges (42 atoms, 90 k-points, spin-polarised): 1.7 min on 16 vCPUs (AMD EPYC)."]}}